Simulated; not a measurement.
{"formula": "LaYS3", "space_group": "Pnma", "property": "lattice thermal conductivity", "of": {"temperature_K": 300}, "method": {"name": "the phonons' Boltzmann equation with three-phonon, four-phonon and isotope scattering, and wave-like tunnelling between branches, on forces from r²SCAN+rVV10", "program": "The DFT code, phono3py 4.13 and FourPhonon 1.3, with our own scripts for the force constants", "known_error": "In our test of r²SCAN near 300 K on 44 crystals that are bonded in three dimensions, it lay typically 13% above single crystals' measured values and 50% above polycrystals', and one in ten was off by a factor of 2."}, "notes": ["La and Y are ordered here on sites with like surroundings, over which a real sample may mix them at random. The conductivity is the ordered model's. Scattering by disorder is left out, so the disordered alloy's may be several times lower, above all where it mixes unlike masses.", "The conductivity is a mean over directions, for the perfect lattice as it is at 0 K, whether or not that survives to this temperature.", "The force constants were fitted to the forces in 70 randomly displaced supercells, with Born charges found by perturbation theory with r²SCAN.", "The strongest bonds set the cubic forces' share, which says little of a loosely held atom.", "The carriers' medians are weighted by the heat that each mode carries, and that of the free path needn't be the product of the other two. These medians follow whichever modes still carry the heat, so more scattering can raise them.", "Branches are counted from the lowest at each wavevector.", "The phonons' mesh has 315 wavevectors, and a listed mode's share of the heat is that of all its equivalent wavevectors together. The modes nearest Γ also stand for the longer waves that the mesh misses, so their shares, and those of the lowest frequencies, depend on the mesh. The four-phonon rates are sampled at random, so the lifetime and share of a mode that is scattered mostly that way can be far off.", "Tunnelling between branches is in the conductivity, and is left out of the shares of the heat and of the medians.", "An element's sites are numbered in the order in which the structure lists them.", "Wavevectors q are in the reciprocal axes of the conventional cell.", "The remaining notes are on the crystal's structure and ground state.", "The gap in r²SCAN+rVV10 is typically 20 to 30% too narrow, by our tests."], "caution": "The crystal's structure or ground state is in some doubt; see the notes after the results.", "structure": {"cell": {"a": 7.423, "b": 9.981, "c": 6.764}, "sites": [["La", "4c", 0.0918, 0.25, 0.4653], ["Y", "4a", 0, 0, 0], ["S", "4c", 0.4458, 0.25, 0.6426], ["S", "8d", 0.1869, 0.5704, 0.6777]], "relaxed_in": "r²SCAN+rVV10", "starting_structure": "a guess, made by putting other elements into another crystal's structure, and relaxing or resizing it with learned potentials"}, "values": {"conductivity_W_per_m_K": 1.3, "conductivity_by_axis_W_per_m_K": {"a": 1.5, "b": 1.2, "c": 1.2}, "isotopically_pure_conductivity_W_per_m_K": 1.3, "conductivity_in_100_nm_grains_W_per_m_K": 1.1, "conductivity_by_axis_within_one_100_nm_grain_W_per_m_K": {"a": 1.2, "b": 1.1, "c": 0.97}, "frequency_below_which_heat_is_carried_in_100_nm_grains_cm-1": {"50%": 56, "90%": 182}, "percent_of_heat_by_the_lowest_three_branches_in_100_nm_grains": 42, "lattice_thermal_diffusivity_mm2_per_s": 0.86, "isochoric_heat_capacity_MJ_per_m3_K": 1.53, "heat_carriers": {"median_free_path_nm": 8.7, "median_speed_km_per_s": 2.0, "median_lifetime_ps": 4.5, "percent_of_heat_capacity_that_carries_half_the_heat": 0.94}, "frequency_below_which_heat_is_carried_cm-1": {"50%": 45, "90%": 167}, "percent_of_heat_by_frequency_cm-1": {"0 to 25": 25, "25 to 50": 31, "50 to 75": 13, "75 to 100": 6, "100 to 125": 9, "125 to 150": 4, "150 to 175": 5, "175 to 200": 3, "200 to 225": 2, "over 225": 4}, "percent_of_heat_by_branch": {"1": 15, "2": 21, "3": 17, "4": 6, "5": 4, "6": 2, "7 to 60": 35}, "modes_that_carry_the_most_heat": [{"branch": 2, "at": "q = (1/7, 0, 1/9)", "equivalent_wavevectors": 4, "frequency_cm-1": 22, "speed_km_per_s": 2.5, "lifetime_ps": 51, "percent_of_heat": 4.9}, {"branch": 3, "at": "q = (0, 0, 1/9)", "equivalent_wavevectors": 2, "frequency_cm-1": 25, "speed_km_per_s": 4.5, "lifetime_ps": 27, "percent_of_heat": 4.2}, {"branch": 3, "at": "q = (1/7, 0, 0)", "equivalent_wavevectors": 2, "frequency_cm-1": 38, "speed_km_per_s": 5.7, "lifetime_ps": 13, "percent_of_heat": 4.1}, {"branch": 1, "at": "q = (1/7, 0, 0)", "equivalent_wavevectors": 2, "frequency_cm-1": 19, "speed_km_per_s": 2.8, "lifetime_ps": 40, "percent_of_heat": 3.1}, {"branch": 2, "at": "q = (0, 1/5, 0)", "equivalent_wavevectors": 2, "frequency_cm-1": 19, "speed_km_per_s": 2.9, "lifetime_ps": 36, "percent_of_heat": 3.0}, {"branch": 4, "at": "q = (1/7, 0, 1/9)", "equivalent_wavevectors": 4, "frequency_cm-1": 46, "speed_km_per_s": 5.1, "lifetime_ps": 5.7, "percent_of_heat": 2.3}, {"branch": 2, "at": "q = (1/7, 1/5, 0)", "equivalent_wavevectors": 4, "frequency_cm-1": 24, "speed_km_per_s": 2.2, "lifetime_ps": 26, "percent_of_heat": 2.0}, {"branch": 1, "at": "q = (0, 1/5, 1/9)", "equivalent_wavevectors": 4, "frequency_cm-1": 20, "speed_km_per_s": 2.1, "lifetime_ps": 29, "percent_of_heat": 2.0}], "heat_capacity_weighted_anharmonic_linewidth_percent_of_frequency": 3.1, "cubic_forces_at_classical_thermal_displacements_percent_of_harmonic": 18, "four_phonon_percent_of_heat_carrying_phonons_scattering": 20, "tunnelling_percent_of_conductivity": 19}, "ground_state": {"method": "r²SCAN+rVV10", "program": "dft", "energy_above_hull_meV_per_atom": 26, "magnetic_order": "none"}, "notes_on_the_results": {"notes": ["The conductivity would be 27% higher without four-phonon scattering, and unchanged in the relaxation-time approximation.", "Our own correction for the longest sound waves, which phono3py's mesh samples poorly, gives 12% of the conductivity.", "The grains' walls are taken to scatter every phonon. The conductivity in grains includes 0.25 W/(m K) of tunnelling, which was calculated again with the walls' scattering added to the modes' widths. The values by axis within one grain include tunnelling.", "Tunnelling isn't calculated again for the mean values without four-phonon scattering and with one isotope of each element, but is held at 0.25 W/(m K).", "By the fitted force constants, the lowest optical mode at Γ is 37 cm⁻¹, with 44% of its kinetic energy on La, 37% on S (35% on S2) and 18% on Y; and the lowest mode of the waves that double the cell, at q = (1/2, 0, 1/2), is 26 cm⁻¹, moving the atoms mostly along b, with 60% of its kinetic energy on La, 28% on S (27% on S2) and 12% on Y. Under 40 cm⁻¹ the fit can be off by tens of cm⁻¹, and can hide a weak instability. A mode can be low because its atoms are heavy, so these shares needn't show which atom is held most loosely.", "A separate calculation of its harmonic spectrum, by frozen waves, found no imaginary mode at its own wavevectors.", "The remaining notes are on the crystal's structure and ground state.", "The crystal lies 26 meV per atom above another structure of this formula, one from the Materials Project in space group P2_1/m."]}, "run_times": {"this_property": ["Drawing of randomly displaced supercells: 2 s on 4 vCPUs (AMD EPYC).", "r²SCAN+rVV10 single point, 74 runs: from 10 s (60 atoms, 2×2×2 k-mesh) to 96 s (100 atoms, 6 k-points) on 16 vCPUs, summing to 39 min.", "r²SCAN DFPT permittivity and Born charges with their ground state (20 atoms, 36 k-points, further k-points of its own for the field's response): 91 s on 16 vCPUs (Intel Xeon).", "phono3py and FourPhonon, phonon Boltzmann transport with three-phonon scattering and randomly sampled four-phonon processes, after a fit of force constants to given forces (20 atoms, 315 three-phonon q-points): 4.8 min on 16 vCPUs (AMD EPYC).", "Together these used 12 vCPU-hours."]}}